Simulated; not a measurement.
{"formula": "NbV2Fe3", "space_group": "P4/mmm", "property": "plasma frequency and Fermi velocity", "method": {"name": "r²SCAN", "program": "The DFT code and BoltzTraP2 26.3.1", "known_error": "In our tests on 28 metals, its plasma frequencies missed the measured ones by 13% in the median and were mostly too high, most of all in the magnets Fe and FeSn, at 1.7 and 2.6 times the measured."}, "notes": ["BoltzTraP2 interpolated the bands from 1496 irreducible k-points. The sums over the Fermi surface are at 300 K, without spin–orbit coupling. The plasma frequency is Drude's, unscreened. All electrons are taken to have one mean free path λ, which isn't calculated. Correlations that make electrons heavier are left out.", "These are the figures of the magnetic order that is given, and can change much with that order.", "The remaining notes are on the crystal's structure and ground state.", "r²SCAN puts the magnetic metals Cr, Fe and Co too low in energy beside many of their compounds, so one that has been made can seem unstable, most of all where that element is among its competing phases.", "r²SCAN can give a metal moments that are too large, or that the real one lacks, and can choose the wrong order."], "values": {"plasma_frequency_eV": 4.53, "rms_fermi_velocity_1e5_m_per_s": 3.73, "resistivity_times_mean_free_path_1e-16_ohm_m2": 9.59, "lowest_plasma_frequency_eV": 3.24, "highest_plasma_frequency_eV": 5.05, "resistivity_times_mean_free_path_along_best_axis_1e-16_ohm_m2": 7.92, "resistivity_times_mean_free_path_along_worst_axis_1e-16_ohm_m2": 16.5, "spin_polarisation_of_current_percent": 37}, "structure": {"cell": {"a": 2.958, "c": 9.118}, "sites": [["Nb", "1a", 0, 0, 0], ["V", "2g", 0, 0, 0.3393], ["Fe", "1d", 0.5, 0.5, 0.5], ["Fe", "2h", 0.5, 0.5, 0.1882]], "relaxed_in": "r²SCAN", "starting_structure": "a calculated one from the Alexandria database"}, "ground_state": {"method": "r²SCAN", "program": "dft", "energy_above_hull_meV_per_atom": 88, "magnetic_order": "ferrimagnetic"}, "notes_on_the_results": {"notes": ["The plasma frequency is 5.05 eV in the ab plane and 3.24 along c, with a root mean square of 4.53.", "The resistivity times λ is 7.92 × 10⁻¹⁶ Ω m² in the ab plane and 16.5 along c, with a harmonic mean of 9.59.", "The mean plasma frequency is 3.74 eV for the majority spin and 2.54 eV for the minority spin, which add in squares. In these sums the two spins have 0.40 and 0.35 states per eV and atom, with root-mean-square velocities of 4.21 and 3.09 × 10⁵ m/s. With one relaxation time, the current's spin polarisation is 37%, in favour of the majority spin."]}, "run_times": {"this_property": ["r²SCAN single point with band energies (6 atoms, 1,152 k-points, bands at 105 k-points, spin-polarised): 26 s on 4 vCPUs (AMD EPYC).", "r²SCAN single point with band energies, 7 runs (6 atoms, 1,152 k-points, spin-polarised): from 15 s (bands at 234 k-points) to 24 s (bands at 576 k-points) on 16 vCPUs (AMD EPYC), summing to 2.2 min.", "BoltzTraP2, band interpolation and Boltzmann transport, 4 runs (6 atoms): from 7 s (13 bands, 105 irreducible k-points) to 23 s (14 bands, 1,496 irreducible k-points) on 4 vCPUs (AMD EPYC), summing to 45 s.", "Together these used 40 vCPU-minutes."]}}